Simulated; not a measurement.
{"formula": "Gd3SiI3", "space_group": "I4_132", "property": "magnetic ground state among collinear orders", "method": {"name": "r²SCAN+rVV10", "program": "dft", "known_error": "On compounds whose moments are Gd's in our tests, it told rightly whether a magnet has a net moment or is an antiferromagnet in 74 of 88, and gave a net moment to 14 of the 68 antiferromagnets. Its competing phases and elements may have used any of our builds. Put on one zero, their energies agreed within 0.13 meV per atom in nine of ten, but about one magnetic run in fifty ended in another state."}, "notes": ["The moments are spins alone, and a site's is that within a sphere whose radius is about 0.4 of its atom's shortest bond.", "The values with spin–orbit coupling rest on a further run, with no atom moved and the spins started along c. All the others leave it out.", "The polarisation is averaged over about 0.1 eV.", "Without a U, r²SCAN+rVV10 can turn an insulating oxide or halide with moments into a metal."], "caution": "Some of these results are doubtful; see the notes after them.", "structure": {"cell": {"a": 12.116}, "sites": [["Gd", "24g", 0.125, 0.1072, 0.3572], ["Si", "8a", 0.125, 0.125, 0.125], ["I", "24h", 0.125, 0.3835, 0.8665]], "relaxed_in": "r²SCAN+rVV10", "starting_structure": "a calculated one from the Open Quantum Materials Database"}, "values": {"magnetic_order": "ferrimagnetic", "kind_of_order_is_decided_in_this_method": false, "net_moment_μB_per_formula_unit": 0.21, "magnetisation_T": 0.011, "site_moments_μB": {"Gd": [7.15, -7.09], "Si": [0.14, -0.05]}, "spin_polarisation_at_fermi_level_percent": 17, "with_spin_orbit": {"sizes_of_spin_moments_μB": {"Gd": 7.1}, "net_spin_moment_μB_per_formula_unit": 0.27}, "without_it_on_the_same_k_points": {"sizes_of_spin_moments_μB": {"Gd": 7.12}, "net_spin_moment_μB_per_formula_unit": 0.27}, "list_of_orders": [{"order": "the ground state's order (spins opposed in none of the Gd–Gd pairs at 3.67 Å, half at 4.00 Å, all at 4.60 Å and half at 6.50 Å)", "energy_meV_per_magnetic_atom": -22}, {"order": "spins opposed in none of the Gd–Gd pairs at 3.67 Å, half at 4.00 Å, 2/3 at 4.60 Å and half at 6.50 Å", "energy_meV_per_magnetic_atom": -19.9}, {"order": "spins opposed in none of the Gd–Gd pairs at 3.67 Å, 2/3 at 4.00 Å, 1/3 at 4.60 Å and 2/3 at 6.50 Å", "energy_meV_per_magnetic_atom": -19.2}, {"order": "spins opposed in 1/6 of the Gd–Gd pairs at 3.67 Å, 1/3 at 4.00 Å, 5/6 at 4.60 Å and 2/3 at 6.50 Å", "energy_meV_per_magnetic_atom": -17.6}, {"order": "spins opposed in all of the Gd–Gd pairs at 3.67 Å, all at 4.00 Å, all at 4.60 Å and all at 6.50 Å", "energy_meV_per_magnetic_atom": -1.7}, {"order": "parallel spins", "energy_meV_per_magnetic_atom": 0}]}, "ground_state": {"method": "r²SCAN+rVV10", "program": "dft", "energy_above_hull_meV_per_atom": 0}, "notes_on_the_results": {"notes": ["By their coarse meshes of k-points, the list's energies can be several meV off.", "The magnetic order is undecided, since the lowest states are too close to rank with confidence. One of them has a net moment of 7.3 μB per formula unit, and the values are for another. Its opposed Gd moments are equal, as in an antiferromagnet, and it counts as ferrimagnetic only because the cell that was calculated lacks the symmetry that relates their sites in the structure that is given. Spins are parallel out to 3.68 Å, and opposed in half of the Gd–Gd pairs at 4.00 Å and in half at 4.14 Å. The pairs that I bridges at over 140° are Gd–I–Gd at 6.50 Å (170°), half opposed.", "This is the lowest state found from 31 collinear starts. The list's distances and energies, per Gd, are from rougher runs with fewer k-points, on the structure relaxed from parallel spins. With the two compared states relaxed and with the full k-points, this state lies 23 meV per Gd below parallel spins. The list leaves out further states, from −17.3 up.", "In its magnetic order, a distortion shifts atoms by up to 0.03 Å, which is averaged out in the structure that is given.", "r²SCAN+rVV10 can choose the wrong magnetic order in a metal."]}}